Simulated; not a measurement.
{"formula": "LaNiC", "space_group": "P-1", "property": "orbital make-up of the electronic states", "method": {"name": "r²SCAN, with Löwdin's projections of the states", "program": "our DFT code", "known_error": "In our tests on 61 crystals, our DFT code and VASP agreed within 0.05 eV on a centre and 1 point on a share nine times in ten, but another choice of orbitals often changes a share by 10 to 60% of itself, and typically moves a centre by 0.1 eV, or by 0.3 for an early metal's d and 0.7 for a metal's p."}, "notes": ["Our DFT code projects the states on free atoms' orbitals, made orthogonal by Löwdin's method, and our own script averages over energy, so counts and shares are approximate.", "A shell's centre is the mean energy of the middle 80% of its filled states, over all its element's atoms, and its marks are the means around their 10% and 90% points. Its count includes its share of the bonds, so a formally empty shell has one too.", "Energies are from the Fermi level, and states are counted down to −12 eV, or −17 for La 5d and C 2p. A shell may have gaps between its marks, so its centre is a mean and needn't be a level. Weight in a distant band can pull a mark far out, and the centre too.", "Densities of states are of both spins, and are converged to about 5%, except beside narrow peaks and in dips. Those at the Fermi level are averaged over about 0.1 eV, so beside a steep edge they take in its tail.", "The rest of the states lies in shells that aren't named, such as most elements' outer s, or in no orbital, as between the atoms. Most metals' empty p shells aren't projected on, so their neighbours' counts and shares take in part of that weight.", "The d shell of La is wide enough to take in part of the neighbours' states, so its weight in the filled states and at the Fermi level can be too high.", "The f shell of La is empty in the free atom, so its count is mixed in from other states, and its weight in the filled states and at the Fermi level depends much on the projection."], "values": {"filled_shells": {"La 5d": {"electrons_per_atom": 2.1, "centre_eV": -2.55, "lower_mark_eV": -6.2, "upper_mark_eV": -0.4}, "La 4f": {"electrons_per_atom": 0.2, "centre_eV": -1.94, "lower_mark_eV": -4.4, "upper_mark_eV": -0.4}, "Ni 3d": {"electrons_per_atom": 8.8, "centre_eV": -2.17, "lower_mark_eV": -3.4, "upper_mark_eV": -1.2}, "C 2p": {"electrons_per_atom": 3.1, "centre_eV": -5.22, "lower_mark_eV": -9.4, "upper_mark_eV": -1.8}}, "states_at_the_fermi_level_per_eV_per_atom": 0.56, "mean_states_per_eV_per_atom_in_ranges_from_the_fermi_level": {"−1.5 to 0 eV": 0.58, "−0.3 to 0 eV": 0.49, "0 to 0.3 eV": 0.59, "0 to 1.5 eV": 0.61}, "shares_at_the_fermi_level_percent": {"La 5d": 43, "Ni 3d": 24, "C 2p": 11, "La 4f": 5, "the rest": 16}, "states_at_the_fermi_level_per_eV_per_atom_of_its_element": {"La 5d": 0.73, "La 4f": 0.086, "Ni 3d": 0.41, "C 2p": 0.19}}, "structure": {"cell": {"a": 4.02, "b": 4.371, "c": 6.335, "alpha": 95.36, "beta": 101.69, "gamma": 101.3}, "sites": [["La", "2i", 0.0515, 0.2713, 0.2555], ["Ni", "2i", 0.4759, 0.2856, 0.8523], ["C", "2i", 0.4944, 0.087, 0.5887]], "relaxed_in": "r²SCAN", "starting_structure": "a calculated one from the Alexandria database"}, "ground_state": {"method": "r²SCAN", "program": "our DFT code", "energy_above_hull_meV_per_atom": 52, "magnetic_order": "none"}, "notes_on_the_results": {"notes": ["Within 1.5 eV of the Fermi level the density of states, per eV and atom and averaged over about 0.1 eV, is highest (1.30) at −1.40 eV. Within 1.5 eV of the Fermi level it is lowest (0.31) at −0.55 eV."]}, "run_times": {"this_property": ["Our DFT code, r²SCAN single point with density of states (6 atoms, 486 k-points, 2,992-point k-mesh for the density of states): 36 s on 16 vCPUs (AMD EPYC)."]}}